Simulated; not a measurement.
{"formula": "Ti2ReB2", "space_group": "P4/mbm", "property": "optical response and colour of a metal", "method": {"name": "r²SCAN", "program": "dft", "known_error": "In our tests on 21 metals, its reflectance near 633 nm missed the measured one by 4 percentage points in the median, but by 19 to 28 in copper, TiN and AuAl₂, and in an earlier test by 38 in VN."}, "notes": ["The spectrum is that of independent particles, without local fields or spin–orbit coupling. The free electrons' damping isn't calculated, but taken as 0.1 eV. The transitions between bands are smeared by 0.1 eV, and their lifetimes, which would smooth peaks and dips, are left out.", "A reflectance is a flat surface's at normal incidence, and the colour is that of its mirror reflection in daylight. They and ε are means over polarisations. The film is free-standing and has that mean ε, and the sunlight is AM1.5G. The sphere is far smaller than the wavelength, and a value for a range is a mean over photon energy. The dip is the lowest clear local minimum from 390 to 750 nm, and its place is only rough.", "The lowest plasmon is taken as the first energy at which ε₁ rises through zero with an ε₂ under 2, or under 5 if that zero is sharp. The strongest peak of energy loss can lie far higher. Over 8 eV ε₁ often grazes zero, so the plasmon can be many eV wide, and another zero could have counted. Its energy hasn't been tested against measurement."], "structure": {"cell": {"a": 5.927, "c": 3.166}, "sites": [["Ti", "4g", 0.1804, 0.6804, 0], ["Re", "2b", 0, 0, 0.5], ["B", "4h", 0.3916, 0.8916, 0.5]], "relaxed_in": "r²SCAN", "starting_structure": "a measured one from the Crystallography Open Database"}, "values": {"unscreened_plasma_energy_of_free_electrons_eV": 3.97, "least_unscreened_plasma_energy_over_polarisations_eV": 3.11, "polarisation_of_plasmon_and_onset": "along c", "lowest_plasmon_eV": 13.52, "interband_onset_eV": null, "reflectance_percent": {"450 nm": 50, "550 nm": 46, "633 nm": 51, "650 nm": 51}, "permittivity_at_633_nm": {"ε1": 5.6, "ε2": 21}, "dip_in_reflectance": {"wavelength_nm": 520, "reflectance_percent": 46}, "interband_ε2": {"0.5 eV": 41, "0.75 eV": 29, "1 eV": 24, "1.25 eV": 28, "1.5 eV": 25, "2 eV": 20, "3 eV": 23, "5 eV": 12}, "colour_CIELAB": {"L*": 74, "a*": 4, "b*": -2, "C*": 4}, "sunlight_absorbed_by_an_opaque_piece_percent": 46, "daylight_through_a_10_nm_film_percent": 24, "width_of_hyperbolic_range_eV": 0.0, "absorption_of_a_small_sphere_in_water_um2_per_um3": {"400 to 700 nm": 9.5, "700 to 1350 nm": 4.8}, "mean_interband_ε2_from_800_to_2500_nm": 28}, "ground_state": {"method": "r²SCAN", "program": "dft", "energy_above_hull_meV_per_atom": 0, "magnetic_order": "none"}, "notes_on_the_results": {"notes": ["The free electrons' plasma energy is 3.97 eV (3.1 across c and 5.3 along c). The plasmon is given for light polarised along c, where the crystal conducts best. That polarisation's ε₁ first rises through zero at 1.59 eV, but with an ε₂ of 15 that is too damped to count as a plasmon. The lowest zero that is sharp, or has little loss, is the plasmon at 13.52 eV.", "Up to 8 eV, the mean ε₂ of the transitions between bands has a local peak of 23 at 3.0 eV. For light polarised along c, the ε₂ of the transitions between bands is already over 1 at 0.3 eV, the lowest energy that is looked at, so no onset is given. A clear window, in which it stays under 1 just above the plasmon, is looked for only where the plasmon lies under 5 eV.", "At 633 nm, by axis, ε is 4.8 + 25i across c and 7.4 + 14i along c. Depending on the polarisation, it reflects 55% across c and 42% along c, a contrast of 12 points by the unrounded values.", "The absorption of a small sphere of it in water has no strong, clear peak between 0.5 and 5 eV, but rises to 44 μm² per μm³ by 5 eV. The sphere's plasmon needs ε₁ near −3.5 and a small ε₂.", "From 0.46 eV to 1.58 eV, ε₁ is negative for one polarisation and positive for another, and that is the widest of several such stretches. But to count as hyperbolic it has to be larger in size than ε₂ in both, and no such range is 0.05 eV wide. Within that stretch it comes nearest at 1.00 eV, where ε is 22 + 27i across c and −18 + 21i along c."]}, "run_times": {"this_property": ["r²SCAN single point with independent-particle optics (10 atoms, 512 k-points, 67 empty bands): 8.0 min on 4 vCPUs (AMD EPYC)."]}}